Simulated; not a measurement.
{"film": "amorphous In–Zn oxide (In:Zn = 5:1)", "defect": "two H in an oxygen vacancy", "series": "Pairs of H in oxygen vacancies in amorphous In–Zn oxide (In:Zn = 5:1), from site to site", "method": "Plane-wave PAW DFT in our DFT code, at the one k-point (¼, ¼, ¼) and at the film's own fixed lattice. r²SCAN found the structures, with the middle of a smooth cutoff at 330 eV in the searches and then at 540 eV. HSE06, DD-PBE0 and HISS are single points at those structures, at 510 eV. DD-PBE0 has 1/ε∞ = 0.244 of exact exchange, by the film's calculated ε∞, and HISS is a double range-separated hybrid. An even number of electrons was relaxed without spin, and then tested for a lower magnetic state in r²SCAN, but in the hybrids only at saddles with a narrow gap. \"HSE06, relaxed\" is no single point, but has each structure converged again in HSE06. At each charge DFT relaxed starting structures about the site, and for a full shell that stayed there a learned potential proposed more. The lowest form at the site was taken, which needn't be the lowest in the cell. Where hops were searched, it then settled, step by step, into any lower minimum that it reaches with its electrons kept, either over less than 0.2 eV or, if that minimum is no hop away, by a way no higher than its lowest hop. Values are for the settled form unless they say otherwise. At charge 0 only forms with both H on metals were searched, and others may lie lower. At +2, which was searched less widely, the pair is H₂, or one H on metal with a hydroxyl near it. A formation energy has the Fermi level at the conduction edge, counts O from ½O₂ and H from ½H₂ at rest, and has Kumagai and Oba's correction for a charge's images. A level (q/q′) is the Fermi level at which those charges tie. Levels are counted from the same method's conduction edge in the perfect cell, with its atoms at rest, so a negative one is in the gap and a positive one in the band. That edge is at Γ, from a 2×2×2 mesh. Electrons that spread over more than a quarter of the atoms are the band's, and give no value. Atoms' shares and charges, lengths and harmonic wavenumbers are r²SCAN's. A free energy adds the ideal gas and three modes for each atom that comes or goes, and no other change in the film's vibrations or edges. To see whether the glass itself had relaxed, each full shell's form was undone, with any missing O put back in the best of up to 25 holes. A form one hop away wasn't, and may include such a gain. It's the end of one of the lowest few hops, and others may end lower. In, Ga and Zn count as bonded to O within 2.65, 2.35 and 2.5 Å, and to H within 2.45, 2.2 and 2.25. A bond to O is broken or made if it passes that by 0.15 Å on both sides. Coordinates are in Å from the O, the vacant site, the H or the middle of two H.", "film's_making": "The film is modelled by 7 cubic, periodic and stoichiometric cells of 174 atoms, with no surface and no hydrogen of their own. A learned potential cooled each from a melt, at 30 K/ps from 1,900 to 700 K, at no pressure. Most compositions were cooled more slowly, but those like this one then tend to crystallise. 1 more of this film's cells was dropped for beginning to crystallise. r²SCAN relaxed the cells to zero pressure, though a cube keeps a shear stress of about 1 GPa, and aged them: it put a vacancy (neutral, and +2) or a proton at each O, or a hydride beside each metal atom, relaxed, undid that and relaxed again, and kept any form that was over 0.04 eV lower with no O–O or metal–metal bond. A wider search can still find lower ones. A sputtered or ALD film isn't made so, and its structure may differ.", "known_errors": "At 34 sites r²SCAN's search was repeated with twice the effort and another seed. Of their 60 forms, 49 kept their energy within 0.05 eV. Seven came out lower, by up to 0.4 eV (about 30% of r²SCAN's gap), and four higher, by up to 0.75. Forms in five compositions were relaxed again in cells eight times as large, in r²SCAN at the lower cutoff and with no new search. Some bare vacancies then gave their electrons to the band, and fell by 0.4 to 1.5 eV (30% of r²SCAN's gap or more), so the small cell can hold forms that a film wouldn't. They were all three neutral ones whose filled level lay within 0.3 eV of the conduction edge, three of 13 from there to 0.7, and seven of nine at +1 within 0.6, but none of 13 deeper forms. With electrons kept at the defect, 39 levels moved by 0.05 eV (root mean square; 4% of that gap), and 81 formation energies by 0.06, but 20 others, in which more than five atoms move over 0.5 Å, by 0.18 (15%). At the same structures, 16 r²SCAN levels differed in VASP by 0.04 eV, and 40 formation energies by 0.07 (root mean squares; 3 and 5% of the gap). From each method's conduction edge, 29 levels lay on average 0.57 eV higher in r²SCAN than in the RPA with G₀W₀'s edge, and 0.40 higher in HSE06 (19 and 14% of G₀W₀'s gap). DD-PBE0's and HISS's differed from the RPA's by 2 and 5% of it (root mean squares), though their gaps are 17% wider.", "lab_check": "We found no measured thermodynamic level or formation energy of this defect in an amorphous film, so those and their trends with composition are unchecked. HSE06's gap of amorphous InGaZnO₄ is 21% under measured ones, and DD-PBE0's and HISS's are 8 to 9% over.", "cell": {"atoms": "In60 Zn12 O102", "side_Å": 13.31, "film's_density_g/cm³": 6.63}, "site": "cell 2, site 81 (In3), an O that was chosen at random, apart from its cell's others", "that_O_in_the_perfect_film": {"its_metals_(and_how_many_O_each_has)": "In at 2.09 Å (5 O), In at 2.10 Å (5 O), In at 2.16 Å (6 O)", "Bader_charge_e": -1.29, "electron's_potential_energy_over_the_mean_at_O_eV": -0.1}, "cell's_gap_eV": {"r²SCAN": 0.89, "HSE06": 1.91, "DD-PBE0": 2.54, "HISS": 2.81, "HSE06, relaxed": 1.98}, "calculated_static_permittivity_in_the_correction": 15.4, "charges": [{"charge": "+2", "starting_structures": "31, of which 3 went to another place or bonding", "hydrogen_is": "one H on metal and a hydroxyl", "hydrogen": [{"nearest_O_Å": 2.662, "its_metals": "In at 1.92 Å (4 O), In at 1.97 Å (4 O), In at 2.39 Å (5 O)", "other_H_Å": 3.671, "Bader_charge_e": -0.47}, {"nearest_O_Å": 0.987, "next_O_Å": 1.83, "between_those_O_Å": 2.78, "nearest_O's_metals": "In at 2.25 Å (6 O), In at 2.25 Å (6 O), In at 2.45 Å (5 O)", "other_H_Å": 3.671, "Bader_charge_e": 0.6}], "from_the_chosen_site_Å": 1.5, "film's_change": {"furthest_move": "In by 1.34 Å", "move_over_0.5_Å": "1 In and 2 O", "bonds_broken": "2 In–O", "bonds_made": "2 In–O"}, "atoms_within_3.5_Å_xyz": "H 0.87 -1.04 1.23; H -0.87 1.04 -1.23; O -1.59 0.37 -1.13; O 1.18 -1.12 -1.82; In 2.07 -1.83 -0.12; O 0.36 1.67 2.19; In -2.43 -1.46 0.27; In 0.21 2.83 0.39; O -1.14 -2.54 -1.04; In -0.82 -1.11 -2.64; O 0.05 2.56 -1.67; O 2.29 2.02 0.04; In 2.27 0.77 1.92; In 0.20 -1.35 3.00; O -1.83 2.62 0.87; O -1.59 -2.04 2.06", "H's_wavenumbers_cm⁻¹": [3294, 1390, 1058, 759, 738, 672], "formation_energy_eV": {"r²SCAN": 1.4, "HSE06": 1.38, "DD-PBE0": 1.95, "HISS": 2.26, "HSE06, relaxed": 1.49}, "of_which_the_images'_correction_in_r²SCAN_eV": 0.32, "to_add_for_a_free_energy_eV": {"for its O, against 0.2 bar of O₂": {"100 °C": -0.39}, "for its H, against 0.05 bar of H₂": {"100 °C": 0.72}, "note": "Those two gases can't be in equilibrium together. In H₂, water sets a far lower potential for O, which wasn't calculated."}}, {"charge": "+1", "starting_structures": "2, of which 1 trapped their charge elsewhere in the film and 1 gave electrons to the conduction band", "no_form": "r²SCAN found none here, and the hybrids weren't tried."}, {"charge": "0", "starting_structures": "39", "hydrogen_is": "two H on metals", "hydrogen": [{"nearest_O_Å": 2.416, "its_metals": "In at 1.83 Å (4 O), In at 2.06 Å (5 O), In at 2.10 Å (4 O)", "other_H_Å": 2.293, "Bader_charge_e": -0.5}, {"nearest_O_Å": 2.524, "its_metals": "In at 1.98 Å (4 O), In at 2.01 Å (5 O), In at 2.34 Å (5 O)", "other_H_Å": 2.293, "Bader_charge_e": -0.51}], "from_the_chosen_site_Å": 0.66, "film's_change": {"furthest_move": "O by 0.67 Å", "move_over_0.5_Å": "1 O", "bonds_made": "1 In–O"}, "H's_wavenumbers_cm⁻¹": [1564, 1261, 1086, 943, 680, 540], "formation_energy_eV": {"r²SCAN": 4.18, "HSE06": 4.0, "DD-PBE0": 4.0, "HISS": 4.2, "HSE06, relaxed": 4.03}, "a_lower_form_one_hop_away": {"hop": "from two H on metals to one H on metal and a hydroxyl", "barrier_in_r²SCAN_eV": 1.15, "formation_energy_eV": {"r²SCAN": 4.12, "HSE06": 3.83, "DD-PBE0": 3.82, "HISS": 4.19, "HSE06, relaxed": 3.81}}, "to_add_for_a_free_energy_eV": {"for its O, against 0.2 bar of O₂": {"100 °C": -0.39}, "for its H, against 0.05 bar of H₂": {"100 °C": 0.61, "250 °C": 0.85}, "note": "Those two gases can't be in equilibrium together. In H₂, water sets a far lower potential for O, which wasn't calculated."}}], "level_(+2/0)_from_the_conduction_edge_eV": {"r²SCAN": 1.39, "HSE06": 1.31, "DD-PBE0": 1.02, "HISS": 0.97, "HSE06, relaxed": 1.27}, "that_level_with_the_lower_forms_one_hop_away_eV": {"r²SCAN": 1.36, "HSE06": 1.22, "DD-PBE0": 0.94, "HISS": 0.97, "HSE06, relaxed": 1.16}, "stable_charge_at_the_conduction_edge,_before_any_hop": {"r²SCAN": "+2", "HSE06": "+2", "DD-PBE0": "+2", "HISS": "+2", "HSE06, relaxed": "+2"}, "those_methods_agree_on_it": true, "notes": ["At charge +2, the film doesn't go back once the defect is undone, but in r²SCAN stays 0.10 eV over where it began."], "note_on_the_runs": "A run of rough relaxations has up to four, with the time of all and the steps of the longest.", "run_times": ["rough r²SCAN relaxations of a search, in our DFT code, 27 runs (174 to 175 atoms): 39 to 618 s each on 8 vCPUs (AMD EPYC, Intel Xeon).", "relaxations with a learned potential, and not DFT, 2 runs (175 atoms): 4 to 5 s each on one shared H100.", "r²SCAN relaxation and single point, in our DFT code, 5 runs (174 to 175 atoms): 211 to 609 s each on 8 vCPUs (AMD EPYC, Intel Xeon).", "single points in HSE06, DD-PBE0, HISS, with the search for lower states, in our DFT code, 2 runs (175 atoms): 45 to 48 s each on one H100.", "HSE06 relaxation and single point, in our DFT code, 2 runs (175 atoms): 25 to 31 s each on one H100.", "r²SCAN force constants by finite differences, in our DFT code, 3 runs (174 to 175 atoms): 245 to 947 s each on 8 vCPUs (AMD EPYC, Intel Xeon).", "rough r²SCAN relaxations of a search, in our DFT code, 2 runs (175 atoms): 173 to 499 s each on 4 vCPUs (AMD EPYC).", "the molecule O₂ in each method, in our DFT code (2 atoms): 76 s on one H200.", "the molecule H₂ in each method, in our DFT code (2 atoms): 63 s on one H200.", "single points in HSE06, DD-PBE0, HISS, with the search for lower states, in our DFT code (174 atoms): 1,539 s on 16 vCPUs (Intel Xeon).", "HSE06 relaxation and single point, in our DFT code (174 atoms): 1,966 s on 16 vCPUs (Intel Xeon).", "single points in r²SCAN, HSE06, DD-PBE0, HISS, with the search for lower states, in our DFT code (174 atoms): 3,506 s on 32 vCPUs (AMD EPYC).", "single points in HSE06, with the search for lower states, in our DFT code (174 atoms): 49 s on one H100."]}